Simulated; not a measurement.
{"property": "core-level binding energies and their shifts (XPS)", "surface": "hydroxylated monoclinic ZrO₂(-111), with 4.5 bridging OH per nm²", "species": "tBuCOOH (pivalic acid), after a reaction on the surface. It is split into C5H9O2 (bonded to the surface's Zr) and H (bonded to the surface's O). Within the adsorbate 1 O–H bond opened.", "structure_from": "r²SCAN+rVV10 in our DFT code relaxed it, after a search with a learned potential. That search was for the whole adsorbate and met this product on the way, so other products may lie lower, and the barrier to it wasn't calculated. In that functional it lies at -1.91 eV from the clean slab and the free adsorbate.", "series": ["Core levels of the products of the adsorption of the carboxylic acids, RCOOH, on hydroxylated monoclinic ZrO₂(-111), with 4.5 bridging OH per nm², changing the group R", "Core levels of the products of the adsorption of tBuCOOH on hydroxylated crystalline oxides, changing the oxide"], "slab": "The slab was cut from the bulk crystal, with 3 trilayers, of which the lowest is held. Water was split on it, at places that were sought with the learned potential PET-MAD and ranked in r²SCAN+rVV10. Its back has the same ending, which is held too. Here its cell has 22 H, 80 O, 36 Zr and 5 C in all, on 1.33 nm², which makes 0.75 of the added species per nm². Every OH bridges two Zr, whereas half of those on the like face of HfO₂ are terminal, so the two differ in their sites as well as their cation.", "definition": "A binding energy is the energy that takes one electron out of that atom's core shell, with the other electrons relaxed and the nuclei held, as in the main line of an X-ray photoelectron spectrum (XPS). It counts from the clean face's vacuum level, with the substrate's own lines held where they are on the clean face, as spectra are aligned in practice. A measured spectrum counts from the sample's Fermi level, and so lies several eV lower, so it's the distances between the lines here, the substrate's included, that compare with one. A shift is this line less the other, so that a positive one is a higher binding energy. Its initial-state part is the change in the depth of the shell's Kohn–Sham level without a hole, and its final-state part is the rest, which is negative where the hole is better screened. Satellites, multiplets and vibrations are left out.", "method": "Plane-wave PAW DFT in VASP 6.6.1, in r²SCAN, HSE06 and PBEsol, all on that one structure, with a cutoff of 450 eV, real-space projectors, Gaussian smearing of 0.05 eV, the Γ point, and the Coulomb kernel cut off across the vacuum. The PAW files are H, O, Zr_sv and C. Each energy is the difference of two self-consistent total energies, with and without the hole (ΔSCF). The hole is spherical and has no spin, and the rest of the core is frozen. The runs have no spin. The electron leaves the slab. Our own classical correction turns the thin slab, with a hole in every cell, into a thick solid with one hole. It treats the hole as a charge in a layered dielectric (after Komsa and Pasquarello, Phys. Rev. Lett. 110, 095505, 2013), whose permittivity is the slab's own answer to a field in r²SCAN. With a hole the bands' fillings are held, with few or no empty bands, so VASP's warnings of too few bands and of their order are expected. The energy is minimised until a step gains under 3 meV, or for at most 16 steps (twice, if those still gain over 30), in PBEsol from the ground state's orbitals, and then in each other functional from the last one's. That aims at the state which grows out of the ground state, though where the hole pulls an empty level down, electrons can drift into it. Charges are Bader's, from critic2, and count the hole's own. They're only a rough guide to a shift, since a hole makes its atom's basin swell, and the border between two atoms of one element moves easily. So a species' gain of Bader electrons overstates what the hole draws from the slab, most of all where its atom is bonded to the surface. A bond here is a distance within about 0.4 Å of the sum of two covalent radii.", "scale": "The calculation gives only differences, so each functional is made to match one measured line of each element, which no shift depends on: O 1s at 539.9 eV in H2O gas (as given by Ozaki et al., 2016); C 1s at 290.84 eV in CH4 gas (as given by Wang and Chong, 2025); Zr 3d5/2 at 178.8 eV from the Fermi level in zirconium (as given by the X-Ray Data Booklet), with HSE06 made to match r²SCAN on ZrCl4 gas instead. ", "known_errors": "Our lab check was on OH, water and small molecules on oxides, half of them on TiO₂. r²SCAN missed 14 measured shifts between two lines of one element in one sample by 0.30 eV on average, or 11% of their mean size (HSE06 by 0.31 eV and PBEsol by 0.29 eV), and by 1.1 at most, and had the right sign in 14 of the 14 of 0.2 eV or more. It missed 4 distances between lines of unlike elements by 0.34 eV on average, or 0.16% (HSE06 by 0.26 eV and PBEsol by 0.53 eV), and by 0.5 at most. That met our own marks. It had no case like this one, with such a species on this sort of substrate, so these values' errors may be larger. A transition metal's own line in a compound is less sure: r²SCAN missed 6 measured shifts of Ti, Cr, Fe and Co between gases by 0.45 eV on average, or 18% (HSE06 by 0.30 eV). The scale of Zr is set in a metallic crystal, and carries over to other materials less well. On such scales r²SCAN's binding energies of gases were off from measurements by -0.1 to +0.1 eV for Sn, -1.2 to -0.3 eV for Ti, -1.1 to -0.3 eV for Cr, +0.3 to +0.4 eV for Fe and +0.2 to +0.9 eV for Co (at most 0.3%), and no other element was tested. A distance between such a line and another element's has that error too, and shifts between like compounds should be surer. On the molecules by which we chose the PAW files, r²SCAN's shifts differed on average from those of all-electron PySCF, whose whole core relaxes, by 0.03 eV for O (2%; 8 molecules; 0.05 eV in the final-state part alone), 0.05 eV for C (1%; 10 molecules; 0.03 eV in the final-state part alone) and 0.05 eV for Zr (2%; 4 molecules; 0.05 eV in the final-state part alone). In tests on a few insulators and semiconductors, a line moved by 0.03 eV on average and 0.16 at most with the holes twice as far apart, at the same coverage (21 holes, in PBEsol); by 0.03 eV on average and 0.10 at most with a thicker slab (9 holes, in PBEsol); by 0.01 eV on average and 0.08 at most with a finer k-mesh (15 holes, in PBEsol); by 0.03 eV on average and 0.13 at most with a cutoff of 600 eV and exact projectors (9 holes, in r²SCAN). Between our thin slabs of one compound, the distance of the substrate's own lines from each other varies by up to about 0.4 eV (0.7 in SrTiO₃). No shift of a surface species from a free molecule was checked against measurements, and such a one also has the error of the face's vacuum level. The lines are for this coverage, and include the field of the species in the other cells. In three PBEsol tests outside metals, a quarter of the coverage moved a line by 0.14 to 0.37 eV, or 14 to 27% of the species' change to the vacuum level. A line also depends on its structure: bonds 0.02 Å shorter moved one molecule's Hf 4f by 0.22 eV.", "substrate": {"about": "Its own lines are of a hole on one atom near the clean slab's middle, which is only 5 Å under its outermost atoms, moved by their initial-state shifts to the mean of that element's atoms there.", "binding_energy_eV": {"Zr 3d5/2": {"r²SCAN": 186.1, "HSE06": 186.12, "PBEsol": 185.78}, "O 1s": {"r²SCAN": 534.66, "HSE06": 534.63, "PBEsol": 534.83}}, "standard_deviation_of_those_atoms'_levels_in_r²SCAN_eV": {"Zr": 0.05, "O": 0.22}, "electronic_permittivity_in_the_slab's_middle_in_r²SCAN": 4.9, "change_of_the_vacuum_level_from_the_clean_face's_in_r²SCAN_eV": -0.24}, "lines": [{"line": "O 1s", "atom": "O1", "which_is": "O in C5H9O2, bonded to C, and to Zr of the surface", "atoms_like_it_with_itself": 2, "bond_lengths_ang": {"C": [1.26], "surface Zr": [2.32]}, "hydrogen_bonds": ["accepted from O, 1.89 Å from the H"], "height_over_the_clean_face's_outermost_heavy_atom_ang": 0.7, "binding_energy_eV": {"r²SCAN": 536.49, "HSE06": 536.48, "PBEsol": 536.56}, "shifts": [{"from": "the substrate's own line", "eV": {"r²SCAN": 1.83, "HSE06": 1.85, "PBEsol": 1.73}, "initial-state_part_in_r²SCAN_eV": 0.79, "final-state_part_in_r²SCAN_eV": 1.04}, {"from": "free tBuCOOH's O bonded to C", "eV": {"r²SCAN": -1.35, "HSE06": -1.36, "PBEsol": -1.36}, "initial-state_part_in_r²SCAN_eV": 0.4, "final-state_part_in_r²SCAN_eV": -1.75}], "in_r²SCAN": {"bader_charge_without_and_with_the_hole_e": [-1.27, -0.74], "species'_gain_of_bader_electrons_with_the_hole": 0.19, "range_of_the_like_atoms'_initial-state_shifts_from_this_one_eV": [0.0, 0.1], "correction_for_the_hole's_images_already_included_eV": 2.61}}, {"line": "C 1s", "atom": "C2", "which_is": "C in C5H9O2, bonded to 2 O and C", "atoms_like_it_with_itself": 1, "bond_lengths_ang": {"O": [1.26, 1.27], "C": [1.52]}, "height_over_the_clean_face's_outermost_heavy_atom_ang": 1.1, "doubt": "Its energy was slow to settle, probably as electrons drifted into a level that the hole pulls down. So every functional's value may include some or all of that transfer, and a measured line may be split, or lie higher. ", "binding_energy_eV": {"r²SCAN": 293.07, "HSE06": 293.38, "PBEsol": 292.95}, "shifts": [{"from": "free tBuCOOH's C bonded to 2 O and C", "eV": {"r²SCAN": -1.51, "HSE06": -1.44, "PBEsol": -1.56}, "initial-state_part_in_r²SCAN_eV": 0.26, "final-state_part_in_r²SCAN_eV": -1.77}], "in_r²SCAN": {"bader_charge_without_and_with_the_hole_e": [1.62, 0.48], "species'_gain_of_bader_electrons_with_the_hole": 0.23, "correction_for_the_hole's_images_already_included_eV": 2.66}}, {"line": "C 1s", "atom": "C3", "which_is": "C in C5H9O2, bonded to 4 C", "atoms_like_it_with_itself": 1, "bond_lengths_ang": {"C": [1.52, 1.53, 1.53, 1.54]}, "height_over_the_clean_face's_outermost_heavy_atom_ang": 2.6, "binding_energy_eV": {"r²SCAN": 290.21, "HSE06": 290.32, "PBEsol": 290.3}, "shifts": [{"from": "free tBuCOOH's C bonded to 4 C", "eV": {"r²SCAN": -1.09, "HSE06": -1.06, "PBEsol": -1.11}, "initial-state_part_in_r²SCAN_eV": -0.01, "final-state_part_in_r²SCAN_eV": -1.08}], "in_r²SCAN": {"bader_charge_without_and_with_the_hole_e": [0.1, -1.01], "species'_gain_of_bader_electrons_with_the_hole": 0.12, "correction_for_the_hole's_images_already_included_eV": 2.9}}, {"line": "C 1s", "atom": "C4", "which_is": "C in C5H9O2, bonded to 3 H and C", "atoms_like_it_with_itself": 3, "bond_lengths_ang": {"H": [1.09, 1.09, 1.09], "C": [1.53]}, "height_over_the_clean_face's_outermost_heavy_atom_ang": 3.4, "binding_energy_eV": {"r²SCAN": 289.77, "HSE06": 289.82, "PBEsol": 289.76}, "shifts": [{"from": "free tBuCOOH's C bonded to 3 H and C (the mean of 3 such atoms, at 290.60 eV in r²SCAN, which lie from 290.44 to 290.69)", "eV": {"r²SCAN": -0.83, "HSE06": -0.81, "PBEsol": -0.86}, "initial-state_part_in_r²SCAN_eV": 0.03, "final-state_part_in_r²SCAN_eV": -0.86}], "in_r²SCAN": {"bader_charge_without_and_with_the_hole_e": [-0.03, -1.1], "species'_gain_of_bader_electrons_with_the_hole": 0.09, "range_of_the_like_atoms'_initial-state_shifts_from_this_one_eV": [-0.03, 0.14], "correction_for_the_hole's_images_already_included_eV": 3.03}}, {"line": "Zr 3d5/2", "atom": "Zr5", "which_is": "surface Zr bonded to 7 O, and to O of the species", "atoms_like_it_with_itself": 1, "bond_lengths_ang": {"O": "2.07 to 2.41", "species O": [2.3]}, "height_over_the_clean_face's_outermost_heavy_atom_ang": -1.5, "binding_energy_eV": {"r²SCAN": 186.66, "HSE06": 186.72, "PBEsol": 186.3}, "shifts": [{"from": "the substrate's own line", "eV": {"r²SCAN": 0.56, "HSE06": 0.6, "PBEsol": 0.52}, "initial-state_part_in_r²SCAN_eV": 0.53, "final-state_part_in_r²SCAN_eV": 0.03}], "in_r²SCAN": {"bader_charge_without_and_with_the_hole_e": [2.69, 2.72], "correction_for_the_hole's_images_already_included_eV": 2.31}}, {"line": "O 1s", "atom": "O6", "which_is": "surface O bonded to H and 3 Zr", "atoms_like_it_with_itself": 1, "bond_lengths_ang": {"H": [0.97], "Zr": [2.19, 2.24, 2.31]}, "hydrogen_bonds": ["donated to O, 1.89 Å from the H"], "height_over_the_clean_face's_outermost_heavy_atom_ang": -1.3, "binding_energy_eV": {"r²SCAN": 536.14, "HSE06": 536.17, "PBEsol": 536.2}, "shifts": [{"from": "the substrate's own line", "eV": {"r²SCAN": 1.48, "HSE06": 1.54, "PBEsol": 1.37}, "initial-state_part_in_r²SCAN_eV": 0.6, "final-state_part_in_r²SCAN_eV": 0.88}], "in_r²SCAN": {"bader_charge_without_and_with_the_hole_e": [-1.33, -0.88], "correction_for_the_hole's_images_already_included_eV": 2.35}}, {"line": "Zr 3d5/2", "atom": "Zr7", "which_is": "surface Zr bonded to 6 O, and to O of the species", "atoms_like_it_with_itself": 1, "bond_lengths_ang": {"O": [2.02, 2.08, 2.1, 2.12, 2.19, 2.32], "species O": [2.32]}, "height_over_the_clean_face's_outermost_heavy_atom_ang": -1.6, "binding_energy_eV": {"r²SCAN": 186.08, "HSE06": 186.11, "PBEsol": 185.76}, "shifts": [{"from": "the substrate's own line", "eV": {"r²SCAN": -0.02, "HSE06": -0.02, "PBEsol": -0.02}, "initial-state_part_in_r²SCAN_eV": -0.15, "final-state_part_in_r²SCAN_eV": 0.13}], "in_r²SCAN": {"bader_charge_without_and_with_the_hole_e": [2.66, 2.72], "correction_for_the_hole's_images_already_included_eV": 2.29}}], "agreement_of_the_functionals": {"shifts_whose_sign_they_agree_on": 7, "shifts_whose_sign_they_disagree_on": 0, "other_shifts_within_0.1_eV_of_zero_in_one_or_more": 1, "their_mean_span": "0.07 eV, or 7% of the shifts' mean size"}, "clean_face's_top_atoms'_binding_energies_in_r²SCAN_eV": ["O bonded to H and 2 Zr, 0.0 Å deep: 535.68", "O bonded to H and 2 Zr, 0.3 Å deep: 536.22", "Zr bonded to 7 O, 1.2 Å deep: 186.55", "O bonded to 3 Zr, 1.2 Å deep: 534.07", "Zr bonded to 6 O, 1.7 Å deep: 185.88", "O bonded to 4 Zr, 2.6 Å deep: 534.58", "Zr bonded to 7 O, 2.0 Å deep: 186.24", "O bonded to 3 Zr, 1.8 Å deep: 534.34", "O bonded to 3 Zr, 2.8 Å deep: 534.17"], "structure": {"about": "In Å, with z along the outward normal. The atoms with lines are numbered, and the rest of the species and the slab's nearest atoms follow.", "cell_ang": [[11.97, 0.0, 0.0], [-4.981, 11.115, 0.0], [0.0, 0.0, 25.0]], "atoms": ["O1 0.00 0.00 0.00", "C2 -1.14 0.33 0.44", "C3 -1.47 0.00 1.89", "C4 -0.25 0.31 2.76", "Zr5 -2.14 2.14 -2.19", "O6 0.11 1.68 -1.94", "Zr7 0.39 -0.48 -2.23", "C -2.69 0.78 2.37", "C -1.76 -1.51 1.93", "O -2.04 0.87 -0.28", "H 0.00 1.37 2.72", "H 0.62 -0.26 2.44", "H -0.47 0.05 3.80", "H -2.89 0.54 3.41", "H -2.51 1.86 2.29", "H -3.57 0.54 1.78", "H -0.92 -2.08 1.54", "H -1.96 -1.82 2.96", "H -2.65 -1.75 1.33", "H 0.22 1.60 -0.98", "H -3.33 -0.33 -0.56", "O 0.31 -0.75 -4.23", "O -4.11 1.55 -1.94", "O -0.93 -1.98 -1.64", "O 2.35 0.25 -2.41", "O -3.27 3.93 -2.25", "O 1.61 -2.17 -1.86", "O -1.72 0.16 -2.96", "Zr 0.81 3.81 -1.99", "O -0.91 3.74 -3.27", "O -0.93 3.31 -0.63", "H -2.37 -3.47 -0.28", "O -2.58 2.07 -4.56", "O -3.87 -1.03 -0.96", "O 1.90 2.97 -3.54", "O 2.44 2.70 -0.96", "H -1.33 4.07 -0.18", "O -1.92 -4.24 -0.66", "Zr 3.54 -1.53 -2.39", "O -0.13 1.81 -5.26", "Zr -5.29 3.32 -2.33", "Zr 0.05 -3.85 -1.91", "Zr -2.73 -1.83 -2.68"]}, "run_times": ["the ground state of a slab in VASP, in PBEsol and then r²SCAN and then HSE06, with its answer to a field (143 atoms): 4,641 s on 16 vCPUs (AMD EPYC).", "a core hole of a slab in VASP, in PBEsol and then r²SCAN and then HSE06, 7 runs (143 atoms): 1,766 to 2,554 s each on 16 vCPUs (AMD EPYC, Intel Xeon)."]}